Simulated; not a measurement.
{"formula": "Pd8AsTe2", "space_group": "C2/m", "property": "electric field gradients and quadrupole couplings", "method": {"name": "r²SCAN", "program": "dft", "known_error": "In our tests on 74 crystals, 83 quadrupole couplings of various elements lay typically 10% from the measured ones, and within 25% four times in five, though small ones can be far off."}, "notes": ["The gradients are for atoms at rest. Vzz is the tensor's principal value of largest size. A coupling is the size of eQVzz/h, for the isotope's tabulated quadrupole moment Q (Stone, IAEA, INDC(NDS)-0833, 2021). A site's number counts its element's sites in the structure's order.", "Spin–orbit coupling is left out, which can move the gradients at and beside Te. In our tests it moved some heavy elements' by next to nothing, and Bi's in Bi₂Se₃ by over half."], "caution": "Some of these results are doubtful; see the notes after them.", "values": {"sites": {"Pd1": {"Vzz_1e21_V_per_m2": null}, "Pd2": {"Vzz_1e21_V_per_m2": null}, "Pd3": {"Vzz_1e21_V_per_m2": null}, "Pd4": {"Vzz_1e21_V_per_m2": null}, "As": {"Vzz_1e21_V_per_m2": 4.71, "asymmetry": 0.79, "Vzz_axis": "at 55° to its shortest bond (to Pd)", "isotope": "75As", "quadrupole_coupling_size_MHz": 35.4, "highest_NQR_line_MHz": 19.4}, "Te": {"Vzz_1e21_V_per_m2": -5.95, "asymmetry": 0.84}}}, "structure": {"cell": {"a": 14.309, "b": 4.289, "c": 6.664, "beta": 115}, "sites": [["Pd", "4i", 0.0803, 0, 0.4193], ["Pd", "4i", 0.1694, 0, 0.941], ["Pd", "4i", 0.3082, 0, 0.7092], ["Pd", "4i", 0.467, 0, 0.1665], ["As", "2a", 0, 0, 0], ["Te", "4i", 0.3293, 0, 0.334]], "relaxed_in": "r²SCAN", "starting_structure": "a calculated one from the Alexandria database"}, "ground_state": {"method": "r²SCAN", "program": "dft", "energy_above_hull_meV_per_atom": 36, "magnetic_order": "none"}, "notes_on_the_results": {"notes": ["In 10²¹ V/m², Vzz comes out as −5.79 (asymmetry 0.77) at Pd1, +2.58 (asymmetry 0.07) at Pd2, −1.83 (asymmetry 0.02) at Pd3 and −3.09 (asymmetry 0.02) at Pd4. That isn't given as a value, since it's what is left of large parts that cancel, on which our codes have disagreed.", "By Löwdin's projections, As's p orbital along the axis of Vzz holds 1.15 electrons, and the two across it 1.18 each on average. These counts move charge from anions to cations, so they compare only between sites with like neighbours, and to about 0.03 electron. In our tests an imbalance of under 0.2 electron followed the gradient poorly.", "At Te, a coarser mesh of k-points may change the gradient by up to a quarter, or by 0.04 × 10²¹ V/m² where it is small.", "Where the asymmetry is near 1, Vzz's sign and axis say little."]}, "run_times": {"this_property": ["r²SCAN single point with electric field gradients, 2 runs (11 atoms): 16 s (480 k-points) and 25 s (1,024 k-points) on 16 vCPUs (AMD EPYC).", "r²SCAN single point (11 atoms, 480 k-points): 26 s on 16 vCPUs (Intel Xeon).", "Together these used 18 vCPU-minutes."]}}